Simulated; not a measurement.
{"formula": "AgVP2S6", "space_group": "P2/c", "property": "magnetic ground state among collinear orders", "method": {"name": "r²SCAN+rVV10", "program": "dft", "known_error": "On insulators without a U in our tests, it told rightly whether a magnet has a net moment or is an antiferromagnet in 124 of 135, missed measured ordered moments by 0.4 μB on average, and gave an order to 9 of 22 that really have none."}, "notes": ["The moments are spins alone, and a site's is that within a sphere whose radius is about 0.4 of its atom's shortest bond.", "Without a U, the gap in r²SCAN+rVV10 of a compound with moments on an open d shell can be several times too narrow."], "caution": "Some of these results are doubtful; see the notes after them.", "values": {"magnetic_order": "antiferromagnetic", "kind_of_order_is_decided_in_this_method": true, "net_moment_μB_per_formula_unit": 0.0, "site_moments_μB": {"V": [1.63, -1.63]}, "list_of_orders": [{"order": "the ground state's order (spins opposed in all of the V–V pairs at 3.29 Å, half at 6.74 Å and all at 9.65 Å)", "energy_meV_per_magnetic_atom": -25}, {"order": "spins opposed in all of the V–V pairs at 3.29 Å, half at 6.74 Å and none at 9.65 Å", "energy_meV_per_magnetic_atom": -25}, {"order": "spins opposed in half of the V–V pairs at 3.29 Å, 1/4 at 6.74 Å and half at 9.65 Å", "energy_meV_per_magnetic_atom": -2.0}, {"order": "spins opposed in half of the V–V pairs at 3.29 Å, 3/4 at 6.74 Å and half at 9.65 Å", "energy_meV_per_magnetic_atom": -1.7}, {"order": "parallel spins", "energy_meV_per_magnetic_atom": 0}]}, "structure": {"cell": {"a": 6.767, "b": 10.647, "c": 5.929, "beta": 106.62}, "sites": [["Ag", "2e", 0, 0.0641, 0.25], ["V", "2e", 0, 0.4183, 0.25], ["P", "4g", 0.1705, 0.2529, 0.8003], ["S", "4g", 0.2284, 0.421, 0.991], ["S", "4g", 0.2402, 0.2694, 0.4882], ["S", "4g", 0.2826, 0.1023, 0.9851]], "relaxed_in": "r²SCAN+rVV10", "starting_structure": "a measured one from the Crystallography Open Database"}, "measured": ["Measurements find no magnetic order, by powder diffraction, on a polycrystal (with only one-dimensional magnetic correlations; Mutka et al., Physical Review B, 1989)."], "ground_state": {"method": "r²SCAN+rVV10", "program": "dft", "energy_above_hull_meV_per_atom": 0}, "notes_on_the_results": {"notes": ["By their coarse meshes of k-points, the list's energies can be several meV off.", "Spins are opposed in all of the V–V pairs at 3.44 Å. The spins form alternating (001) layers, 2.8 Å apart.", "This is the lowest state found from 11 collinear starts. The list's distances and energies, per V, are from rougher runs with fewer k-points, on the structure relaxed from parallel spins. With the two compared states relaxed and with the full k-points, this state lies 78 meV per V below parallel spins. The list leaves out further states, from −0.4 up. In the list, the state at 0 is a metal.", "This order ends lower than in the list, after a relaxation that strains the crystal by up to 1.5% and shifts atoms by up to 0.13 Å."]}}